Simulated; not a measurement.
{"material": "amorphous As₂₈Sb₁₀Te₃₈Se₂₄", "nominal_atomic_percent": {"As": 28.0, "Sb": 10.0, "Se": 24.0, "Te": 38.0}, "how_its_cells_were_made": "A learned potential (a NEP) cooled 6 melts of about 100 atoms (starting temperature 1200 K) at 0.7 K/ps, under 0.3 GPa, and another, PET-MAD, annealed them. VASP, in r²SCAN+rVV10 without spin, then relaxed each glass's atoms and volume at 0 K. The melts were cooled under a load, which was chosen to bring six trial glasses near their measured densities. So fast a quench leaves more disorder than a real glass has, and the composition may really crystallise or unmix.", "cell": "Number 4 of 6. One cell's values scatter about the glass's.", "atoms_in_the_cell": {"As": 28, "Sb": 10, "Se": 24, "Te": 38}, "structure": {"method": "A learned potential's quench, last relaxed in r²SCAN+rVV10 by our DFT code.", "cubic_cell_side_angstrom": 14.686, "positions_angstrom": {"As": [[2.95, 1.38, 8.88], [7.84, 14.0, 1.42], [12.59, 1.88, 1.41], [1.42, 4.35, 14.21], [0.29, 13.44, 2.22], [11.6, 11.8, 6.32], [3.24, 1.22, 3.11], [9.48, 7.52, 6.88], [0.27, 2.16, 13.87], [2.41, 6.93, 5.54], [5.91, 7.3, 8.26], [2.56, 12.77, 5.59], [1.93, 13.34, 11.37], [5.69, 13.07, 4.06], [6.2, 13.18, 6.54], [9.84, 13.44, 6.81], [4.07, 6.2, 11.02], [6.95, 3.59, 2.23], [3.13, 9.83, 3.11], [5.95, 7.38, 4.63], [10.25, 10.67, 9.84], [6.25, 7.07, 12.0], [1.08, 3.54, 6.23], [14.41, 10.37, 5.32], [13.3, 5.03, 12.17], [14.19, 2.71, 11.57], [14.4, 8.13, 9.95], [5.74, 13.75, 13.07]], "Sb": [[8.19, 4.15, 5.26], [12.47, 13.78, 10.41], [10.64, 7.37, 10.68], [10.86, 5.55, 2.08], [8.14, 13.99, 10.42], [11.28, 10.03, 3.0], [13.01, 7.74, 14.44], [9.78, 10.2, 14.08], [4.57, 6.6, 1.41], [6.03, 1.16, 6.83]], "Se": [[9.95, 10.34, 5.39], [0.3, 12.43, 6.38], [12.91, 7.19, 2.3], [5.6, 0.77, 3.55], [12.35, 10.27, 0.08], [8.99, 2.95, 1.23], [6.25, 12.33, 11.18], [7.04, 5.76, 1.19], [14.04, 13.64, 0.04], [6.62, 1.19, 9.35], [8.06, 12.97, 3.63], [8.98, 9.73, 1.78], [2.05, 3.59, 8.48], [3.67, 7.59, 9.15], [0.61, 6.3, 11.45], [0.44, 5.87, 6.43], [12.67, 8.92, 11.4], [5.5, 8.97, 2.76], [1.06, 4.48, 1.86], [12.22, 10.87, 8.46], [11.92, 5.14, 10.23], [8.43, 1.6, 5.92], [10.6, 12.33, 11.6], [12.22, 3.99, 0.4]], "Te": [[0.22, 10.76, 2.65], [9.75, 7.24, 13.39], [2.72, 10.2, 0.47], [2.42, 0.68, 5.62], [8.41, 11.72, 8.25], [11.41, 12.88, 2.93], [14.67, 2.35, 3.05], [11.96, 1.38, 12.05], [5.46, 4.27, 9.84], [10.73, 1.82, 3.35], [5.69, 9.21, 6.47], [6.51, 12.04, 0.27], [1.8, 9.33, 6.51], [0.16, 11.87, 12.67], [7.43, 4.69, 11.77], [11.93, 7.08, 6.06], [8.6, 7.35, 4.39], [7.83, 0.67, 13.04], [1.71, 7.61, 3.07], [3.79, 4.3, 3.91], [13.48, 2.51, 7.14], [2.31, 0.54, 13.24], [12.89, 0.73, 5.08], [4.11, 4.33, 13.92], [5.09, 2.23, 0.68], [10.76, 0.46, 8.57], [5.44, 4.57, 6.12], [7.11, 8.68, 10.17], [2.89, 13.49, 1.89], [1.18, 8.05, 13.95], [10.28, 13.5, 0.48], [0.72, 14.68, 9.42], [1.35, 10.08, 10.48], [4.01, 12.52, 7.8], [8.86, 5.12, 7.83], [3.64, 2.27, 11.33], [11.52, 4.59, 4.72], [4.9, 8.68, 13.97]]}}, "density": {"method": "The volume that VASP's r²SCAN+rVV10 gave after the learned potential's quench.", "known_error": "It was about 4% under the measured density in 32 chalcogenide glasses and films.", "g_per_cm3": 5.27}, "thermal_conductivity": {"method": "Calculated by the harmonic theory of Allen and Feldman, in r²SCAN+rVV10 without spin, by our plane-wave PAW DFT code. That relaxed the cell's atoms again at its volume, to 0.003 eV/Å, and found its force constants by perturbation theory, at 300 eV and Γ. They were interpolated to 4×4×4 wavevectors, with the long-ranged forces of the Born charges. A mode's diffusivity sums its couplings to the others by the heat flux, and we gave that sum's delta function a Gaussian's standard deviation of 0.32 meV, which is four spacings of the lower half of the modes. The modes have Bose–Einstein statistics, and the structure is frozen at every temperature. Anharmonicity, the long free paths of sound waves, any electrons' heat and a film's interfaces are left out.", "known_error": "It usually reads low, and it failed its check on changes. For about 35 chalcogenide glasses and films at room temperature, it gave a median of about 0.75 of the measured value, and 0.6 to 1.15 for eight in ten. Most bulk selenides read about 0.7, as did Ge₂Sb₂Te₅, the best-measured film, while one laboratory's films and two Te-rich glasses mostly read high. It followed the changes among bulk Ge–Ga–Se glasses, but among like tellurides it did worse than assuming none. Other temperatures are unchecked, and many such glasses soften or crystallise below 600 K.", "cautions": ["Some of these results are doubtful; see the notes after them."], "at_300_k_w_per_m_k": 0.14, "along_x_y_and_z_at_300_k_w_per_m_k": [0.136, 0.146, 0.137], "by_temperature_w_per_m_k": {"100 K": 0.13, "150 K": 0.136, "200 K": 0.138, "250 K": 0.139, "300 K": 0.14, "400 K": 0.141, "500 K": 0.141, "600 K": 0.141}, "notes_on_the_results": {"cautions": ["In this cell, some interpolated modes away from Γ are imaginary, and are left out."]}}, "dielectric_response": {"method": "Perturbation theory in r²SCAN+rVV10 by our DFT code, on one shifted k-point, with the ions' part from the harmonic modes at Γ. One soft mode can dominate that part in a cell.", "known_error": "These weren't checked against measurements, and defect levels in a quenched cell's gap can inflate them. In 99 chalcogenide cells the electronic constant was a median 6% above that of a method in VASP, and the static one 9%. In this cell, the program warned that the k-points may be too few for this response.", "electronic_dielectric_constant": 14.3, "static_dielectric_constant": 30.9, "mean_born_charges_e": {"As": 1.45, "Sb": 3.27, "Se": -1.8, "Te": -0.79}}, "run_times": ["r²SCAN+rVV10 relaxation, perturbation theory with a field and Allen–Feldman sums in our DFT code (100 atoms): 1,045 s on 16 vCPUs (AMD EPYC)."]}